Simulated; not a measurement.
{"formula": "In4AsP3", "space_group": "P-43m", "property": "a dopant's or impurity's charge states, levels and formation energy", "of": {"defect": "interstitial Na"}, "series": ["Guests between the atoms in In4AsP3 (P-43m)", "Na between the atoms in different crystals"], "results": {"r²SCAN+rVV10": {"method": {"name": "r²SCAN+rVV10 supercell at one k-point, searched from several starting structures in PBEsol, corrected for its size, and set against HSE06's band edges, with the energies of the states that are stable or nearly so from a larger supercell of 96 atoms at four k-points", "program": "VASP 6.6.1 for the supercells and the alignment of the band edges, and our DFT code for the host's permittivities, gap in HSE06 and competing phases, with our own scripts for the search, the relaxations and the size correction", "known_error": "As it's run here, against 10 measured levels of interstitials (all in Si or Ge), this method was 0.08 eV off on average, or 7% of the gap (18% at worst), where guessing mid-gap is 27% off. Any that it didn't find in the gap (2) count as at its edge. That passed our mark. The tests of the method as it's run here weren't blind: the calculation, and our rules for which values count, were refined after results on those cases had been seen, though nothing was fitted to them. Formation energies were checked only for 8 interstitial 3d metals in Si, and were 0.43 eV (16%) from measured ones on average, and mostly too low.", "formation_energies": "They are VASP's, all raised by 0.03 eV, which is our DFT code's difference from it on single points at a charge of +1, each with its own elements. That is because VASP's PAW files here are lighter."}, "values": {"host_band_gap_in_HSE06_eV": 1.15, "stable_charges": [1, 0], "transition_levels": [{"charges": "+1/0", "rests_on": "a hydrogen-like model with r²SCAN's band mass", "above_valence_band_eV": 1.14, "below_conduction_band_eV": 0.01, "kind": "shallow donor"}], "formation_energy_with_fermi_level_at_valence_band_top_eV": {"+1": -0.09, "0": 1.05}, "formation_energy_with_fermi_level_in_mid_gap_eV": 0.48, "growth_for_these_energies": {"favours_the_defect": "most", "chemical_potentials_from_elements_at_0_K_eV": {"Na": -0.7}, "in_equilibrium_with": ["solid NaIn₄ (structure by analogy)", "solid InAs from the Materials Project", "solid Na₃InAs₂ from the Materials Project"]}}, "bader_charges": {"method": "Bader's partition of r²SCAN+rVV10's density in our DFT code, on VASP's structures and spins, in units of e. They are usually much smaller than formal charges.", "by_the_cell's_charge": {"+1": {"guest": 0.79, "nearest_neighbours": [{"element": "In", "count": 6, "mean_charge": 0.9, "in_the_perfect_crystal": 0.93}, {"element": "As", "count": 1, "mean_charge": -0.93, "in_the_perfect_crystal": -0.86}, {"element": "P", "count": 3, "mean_charge": -1.04, "in_the_perfect_crystal": -0.96}]}}}, "second_code": {"method": "Our DFT code repeated the stable states in r²SCAN+rVV10 as single points on VASP's structures and spins, with its own PAW files and its own energies of the elements. It then searched each for a lower electronic state, with the spin free and the atoms held. The structures, the band edges, any change in a larger supercell and any hydrogen-like estimate are taken from the first calculation, so those aren't checked.", "formation_energy_from_the_elements_in_mid_gap": {"VASP_eV": -0.24, "dft_eV": -0.21, "difference_as_percent": 11.5}, "search_by_charge": {"+1": "It found no state more than 0.05 eV lower."}}}, "HSE06": {"method": {"name": "HSE06 supercell at one k-point, with the atoms relaxed from where r²SCAN+rVV10 left them after a search in PBEsol, and corrected for its size, with r²SCAN+rVV10's changes of energy in a larger supercell of 96 atoms at four k-points", "program": "Our DFT code, after the semilocal runs in VASP 6.6.1, with our own scripts for the search, the relaxations and the size correction", "known_error": "As it's run here, against 9 measured levels of interstitials (all in Si or Ge), this method was 0.13 eV off on average, or 12% of the gap (28% at worst), where guessing mid-gap is 26% off. Any that it didn't find in the gap (2) count as at its edge. That missed our pass mark, since it lacked over a fifth of the levels. It gave no value for 1 more. The tests of the method as it's run here weren't blind: the calculation, and our rules for which values count, were refined after results on those cases had been seen, though nothing was fitted to them."}, "values": {"host_band_gap_eV": 1.15, "stable_charges": [1, 0], "transition_levels": [{"charges": "+1/0", "rests_on": "a hydrogen-like model with r²SCAN's band mass", "above_valence_band_eV": 1.15, "below_conduction_band_eV": 0.0, "kind": "shallow donor"}]}}, "DD-RSH-CAM": {"method": {"name": "DD-RSH-CAM supercell at one k-point, with the atoms relaxed from where r²SCAN+rVV10 left them after a search in PBEsol, and corrected for its size, with r²SCAN+rVV10's changes of energy in a larger supercell of 96 atoms at four k-points", "program": "Our DFT code, after the semilocal runs in VASP 6.6.1, with our own scripts for the search, the relaxations and the size correction", "known_error": "As it's run here, against 9 measured levels of interstitials (all in Si or Ge), this method was 0.23 eV off on average, or 20% of the gap (54% at worst), and mostly too high, where guessing mid-gap is 26% off. Any that it didn't find in the gap (2) count as at its edge. That missed our pass mark, since it lacked over a fifth of the levels. It gave no value for 1 more. The tests of the method as it's run here weren't blind: the calculation, and our rules for which values count, were refined after results on those cases had been seen, though nothing was fitted to them."}, "values": {"host_band_gap_eV": 1.18, "stable_charges": [1, 0], "transition_levels": [{"charges": "+1/0", "rests_on": "a hydrogen-like model with r²SCAN's band mass", "above_valence_band_eV": 1.18, "below_conduction_band_eV": 0.0, "kind": "shallow donor"}]}}}, "agreement": "The functionals r²SCAN+rVV10, HSE06 and DD-RSH-CAM agree that this defect can turn positive (a donor level), and that it is stable at a charge of +1 and 0. A level counts here however deep it is, and needn't dope the crystal. The one level that can be compared is (+1/0): r²SCAN+rVV10, HSE06 and DD-RSH-CAM make it shallow by the same hydrogen-like model, and differ by 1% of the gap. These results aren't independent: the hybrids start from r²SCAN+rVV10's structures and spins, or from each other's, and try no other charge, and r²SCAN+rVV10 takes HSE06's band edges.", "formation_energy_from_the_elements_in_mid_gap": {"about": "The guest comes from its element at 0 K, and any atom that it replaces returns to its own, so no compound limits their chemical potentials. The Fermi level is in the middle of HSE06's gap, and each method has its own lowest charge there. The elements have r²SCAN's structures and magnetic orders in each method, but for weak moments and moves worth under 0.05 eV, and any change that r²SCAN found in a larger supercell is added in each. Unless it's noted otherwise, the r²SCAN and rev-vdW-DF2 values are VASP's, shifted by our DFT code's difference from it on single points in r²SCAN. The HSE06 value comes from the same code and supercells as its levels, with no dispersion forces. The rev-vdW-DF2 value comes from single points in VASP on r²SCAN's structures and spins, at each charge within 0.5 eV of the lowest in r²SCAN. HSE06's and rev-vdW-DF2's formation energies haven't been checked against measurements.", "r²SCAN+rVV10": {"program": "VASP, shifted towards our DFT code", "charge": 1, "energy_eV": -0.21}, "HSE06": {"program": "our DFT code", "charge": 1, "energy_eV": 0.0, "by_charge_with_fermi_level_at_valence_band_top_eV": {"+1": -0.58}}, "rev-vdW-DF2": {"program": "VASP, shifted towards our DFT code", "charge": 1, "energy_eV": 0.03}, "agreement": {"on_the_sign": "too near zero to tell", "spread_eV": 0.24}}, "explaining_quantities": {"about": "These are for the first supercell, and the charges that came out stable, except those whose energy is only an estimate. Each functional relaxes from the last one's structure, and stops once it's predicted to gain under 8 meV more (16 in r²SCAN, after its first step), so distances may be a few hundredths of an Å off its own minimum, or still the last one's. One k-point can split bonds that should be equal, by as much as 6% for a soft centre in a narrow gap, and so a splitting of that size doesn't show a real distortion. A guest's move off its site may be false too. Orbitals are Kohn–Sham ones at the supercell's one k-point, which misses the band edges, and count from that functional's own valence-band top with no correction for the cell's charge, so they aren't transition levels. The nearest atoms needn't all be bonded.", "host_band_edges_on_r²SCAN+rVV10's_structure_with_the_mean_potentials_aligned": {"r²SCAN+rVV10": {"valence_band_top_eV": 0.0, "conduction_band_bottom_eV": 0.81}, "HSE06": {"valence_band_top_eV": -0.21, "conduction_band_bottom_eV": 0.93}}, "host_static_permittivity_in_r²SCAN_principal_values": [13.2, 13.2, 13.2], "r²SCAN+rVV10": {"moments_and_shares": "within VASP's atomic spheres", "by_charge": {"+1": {"no_atom_moved_in_this_functional": true, "nearest_atoms_Å": {"P": [2.62, 2.62, 2.62], "As": [2.66], "In": [3.04, 3.04, 3.05, 3.06, 3.07, 3.08]}, "largest_move_of_a_host_atom_Å": 0.11, "the_cell's_moment_μB": 0, "highest_filled_orbital": {"eV": -0.64, "percent_on_the_guest": 0}, "lowest_empty_orbital": {"eV": 2.06, "percent_on_the_guest": 1}}}}, "HSE06": {"moments_and_shares": "Hirshfeld's and Voronoi's, in our DFT code", "by_charge": {"+1": {"no_atom_moved_in_this_functional": true, "nearest_atoms_Å": {"P": [2.62, 2.62, 2.62], "As": [2.66], "In": [3.04, 3.04, 3.05, 3.06, 3.07, 3.08]}, "largest_move_of_a_host_atom_Å": 0.11, "the_cell's_moment_μB": 0, "highest_filled_orbital": {"eV": -0.68, "percent_on_the_guest": 0}, "lowest_empty_orbital": {"eV": 2.48, "percent_on_the_guest": 2}}}}, "DD-RSH-CAM": {"moments_and_shares": "Hirshfeld's and Voronoi's, in our DFT code", "by_charge": {"+1": {"no_atom_moved_in_this_functional": true, "nearest_atoms_Å": {"P": [2.62, 2.62, 2.62], "As": [2.66], "In": [3.04, 3.04, 3.05, 3.06, 3.07, 3.08]}, "largest_move_of_a_host_atom_Å": 0.11, "the_cell's_moment_μB": 0, "highest_filled_orbital": {"eV": -0.67, "percent_on_the_guest": 0}, "lowest_empty_orbital": {"eV": 2.51, "percent_on_the_guest": 2}}}}}, "structure": {"host": {"relaxed_in": "r²SCAN+rVV10", "relaxed_by": "our DFT code", "cell": {"a": 5.934}, "sites": [["In", "4e", 0.2539, 0.2539, 0.2539], ["As", "1a", 0, 0, 0], ["P", "3c", 0, 0.5, 0.5]], "starting_structure": "an ordered model of a disordered alloy, made by putting other elements into a structure from the Materials Project or the Crystallography Open Database and relaxing it with the learned potential PET-OMat"}, "defect_in_r²SCAN+rVV10": {"supercell_vectors_Å": [[-5.934, -5.934, 5.934], [-5.934, 5.934, 5.934], [-5.934, 0.0, -11.868]], "the_16_nearest_atoms_from_the_guest_by_charge_Å": {"+1": [["P", -1.51, -1.51, 1.51], ["P", -1.51, 1.52, -1.51], ["P", 1.51, 1.52, 1.51], ["As", 1.55, -1.53, -1.54], ["In", -0.02, 0.03, 3.04], ["In", -3.04, 0.02, 0.01], ["In", -0.01, 3.05, 0.0], ["In", -0.01, -3.06, 0.01], ["In", -0.02, 0.02, -3.07], ["In", 3.08, 0.02, 0.03], ["P", 1.5, -4.46, 1.49], ["P", -1.49, -4.46, -1.5], ["As", 1.51, -1.5, 4.46], ["P", -1.5, -1.48, -4.47], ["P", 1.48, 1.5, -4.48], ["P", 4.48, -1.49, 1.51]]}}}, "notes": {"on all the methods": ["Charges from +3 to −1 were calculated, in a supercell of 48 atoms whose images lie 10.3 Å apart. There, at one mean-value k-point, away from Γ, VASP relaxed 25 defect structures with PBEsol, and then, with r²SCAN+rVV10, the best at each charge that the defect held. A relaxation stops, often at its first step in the second functional, once it is predicted to gain under 4 meV more in the first or 8 meV in the second (16 after its first step), and that gain is counted. One that runs out of steps may have up to 50 meV left. The size correction (after Kumagai and Oba) uses a static permittivity of 13.2. Of the structures in PBEsol, 4 began from random places, at a charge of +1. Where PBEsol left other forms near the best there, the lowest few were relaxed in r²SCAN+rVV10 too. Last, two in PBEsol began from the best structure of a nearby charge. That stage found no clearly lower state that is counted.", "At a charge of +1, it has 3 P at 2.62 Å, 1 As at 2.66 Å and 6 In at 3.04 to 3.08 Å.", "Only its likeliest places and some random ones were calculated, so a lower one may have been missed.", "A guest that takes a host atom's site, and leaves that atom between the others, can count as this defect too, but the search often misses such forms. The values aren't compared with those of the two as separate defects, which may cost less.", "Only the nearest neighbours are listed, so longer bonds may be left out.", "Every value leaves out spin–orbit coupling, which in r²SCAN+rVV10 narrows the host's gap by 0.05 eV (6%).", "The host was relaxed with its symmetry kept. On a coarser k-mesh that both codes took, VASP's gap with the supercell's PAW files differs from our DFT code's in HSE06 by −0.004 eV (−0.3%), and in DD-RSH-CAM by −0.033 eV (−2.8%).", "DD-RSH-CAM's share of exact exchange comes from the electronic permittivity in r²SCAN, and wasn't made self-consistent. Fitted to the screening in the random-phase approximation on r²SCAN's bands, its inverse range is 1.20 Å⁻¹.", "The search can still miss a lower structure. In 91 settled defects of a random sample, twelve further random starting structures at each charge that they held lowered the least energy at some Fermi level by over 0.1 eV in 11, in r²SCAN's first supercell. The median of those falls was 0.4 eV (17% of the gap), and the largest 1.9 eV. Counting unstable charges too, 27 of 424 states fell by over 0.1 eV. This record's values include no such further random structures.", "To scale any error here, 0.1 eV is 8.7% of this crystal's gap in HSE06. The tests and other runs of ours that the methods' notes cite mostly used earlier builds of the programs."], "on r²SCAN+rVV10": ["Aligned by the mean electrostatic potential, HSE06's valence-band top lies 0.21 eV below r²SCAN+rVV10's, and its conduction-band bottom 0.12 eV above r²SCAN+rVV10's, whose gap is 0.81 eV with the supercell's settings. Unless it is said below, a deep level stays put while those edges move, so its depth changes by that edge's shift.", "With r²SCAN+rVV10, VASP also relaxed the states that are stable or nearly so in a larger supercell, of 96 atoms whose images lie 14.5 Å apart, and corrected them likewise. That changed their energies by −0.02 eV at +1. In that cell they and the perfect crystal were last relaxed with four k-points in place of one, which by itself changed their energies by up to 0.01 eV. The results include those changes, while the structures are the first cell's. Any other charge takes the change of the nearest one that was repeated. Counting from the valence-band top, the first cell alone gave (+1/0) shallow, under 0.01 eV from the conduction-band bottom by a hydrogen-like model.", "The level (+1/0) is shallow: no deeper state of its electron was found by a search that began in PBEsol, and a hydrogen-like model with a calculated band mass of 0.083 free-electron masses binds it by under 0.01 eV.", "These energies put the crystal 4 meV per atom above its competing phases of other formulas, which is within the functional's error, so it is taken as level with them, which narrows the chemical potentials' range or fixes them. From its element at 0 K, whatever else that would form, it costs 0.70 eV less.", "With the Fermi level at the valence-band top, the formation energy is 3.87 eV at a charge of −1. By these runs that charge is never stable, and in a larger cell the defect may not keep it.", "With the Fermi level less than 0.09 eV above the valence-band top its energy is below zero, so it would form until it had pushed the Fermi level back.", "The chemical potentials rest on energies at 0 K in r²SCAN+rVV10, by our DFT code, of the elements, the host and any competing phases, each relaxed within its symmetry and searched for lower magnetic states in small cells. Those phases were picked from lists of known and predicted crystals by earlier calculations and learned potentials' estimates, so one may have been missed. Unmeasured cells that seem to be only the host with a little of the guest weren't counted.", "The potentials depend on a compound of which our lists have no measured structure. If it isn't really so stable, the defect would usually cost less."], "on HSE06": ["Our DFT code then relaxed the perfect cell and three of the defect's structures in HSE06, on the same lattice but without dispersion forces. The perfect cell's atoms hardly moved. The valence-band top and the gap of 1.15 eV are HSE06's by our DFT code for the crystal's own cell, whose atoms were relaxed likewise, but on a k-mesh and with its symmetry kept. That hardly changed the gap.", "At each structure's end our DFT code searched for a lower electronic state, with the net spin free. The atoms were held in that search, so it can miss a state that is lower only once they have moved. For the states that count it found none more than 0.03 eV lower.", "With r²SCAN+rVV10, VASP also relaxed the states that are stable or nearly so in a larger supercell, of 96 atoms whose images lie 14.5 Å apart, and corrected them likewise. That changed their energies by −0.02 eV at +1. In that cell they and the perfect crystal were last relaxed with four k-points in place of one, which by itself changed their energies by up to 0.01 eV. HSE06 wasn't run in that cell, and its energies at those charges are given the same changes. Any other charge takes the change of the nearest one that was repeated.", "As the Fermi level rises through the gap, the defect's charge goes from +1 to 0. (+1/0) is shallow: no deeper state of its electron was found, and a hydrogen-like model with a calculated band mass of 0.083 free-electron masses binds it by under 0.01 eV. No negative state was found to be stable in the gap.", "Counting from the valence-band top, the study from r²SCAN+rVV10's energies, in the same gap, has (+1/0) shallow, under 0.01 eV from the conduction-band bottom by a hydrogen-like model.", "The defect's own relaxation in HSE06 gained 0.00 eV at +1, 0.00 eV at 0 and 0.01 eV at −1.", "A shallow level's depth isn't the hybrid's own, since the model takes the mass and permittivity that the study in r²SCAN used."], "on DD-RSH-CAM": ["Our DFT code then relaxed the perfect cell and three of the defect's structures in DD-RSH-CAM, on the same lattice but without dispersion forces. The perfect cell's atoms hardly moved. The valence-band top and the gap of 1.18 eV are DD-RSH-CAM's by our DFT code for the crystal's own cell, whose atoms were relaxed likewise, but on a k-mesh and with its symmetry kept. That hardly changed the gap. DD-RSH-CAM's share of exact exchange falls from 100% at short range to 10% at long range, which is the inverse of the crystal's electronic permittivity, and is half way between at 0.4 Å.", "At each structure's end our DFT code searched for a lower electronic state, with the net spin free. The atoms were held in that search, so it can miss a state that is lower only once they have moved. For the states that count it found none more than 0.03 eV lower.", "With r²SCAN+rVV10, VASP also relaxed the states that are stable or nearly so in a larger supercell, of 96 atoms whose images lie 14.5 Å apart, and corrected them likewise. That changed their energies by −0.02 eV at +1. In that cell they and the perfect crystal were last relaxed with four k-points in place of one, which by itself changed their energies by up to 0.01 eV. DD-RSH-CAM wasn't run in that cell, and its energies at those charges are given the same changes. Any other charge takes the change of the nearest one that was repeated.", "As the Fermi level rises through the gap, the defect's charge goes from +1 to 0. (+1/0) is shallow: no deeper state of its electron was found, and a hydrogen-like model with a calculated band mass of 0.083 free-electron masses binds it by under 0.01 eV. No negative state was found to be stable in the gap.", "Counting from the valence-band top, the study from r²SCAN+rVV10's energies, in HSE06's gap of 1.1 eV, has (+1/0) shallow, under 0.01 eV from the conduction-band bottom by a hydrogen-like model.", "The defect's own relaxation in DD-RSH-CAM gained 0.00 eV at +1, 0.01 eV at 0 and 0.01 eV at −1.", "A shallow level's depth isn't the hybrid's own, since the model takes the mass and permittivity that the study in r²SCAN used."]}, "run_times": ["HSE06 single point, with a search for lower states, in our DFT code (48 atoms): 139 s on 8 vCPUs (AMD EPYC).", "HSE06 relaxation, with a search for lower states, in our DFT code, 4 runs (48 to 49 atoms): 65 to 345 s each on 8 vCPUs (AMD EPYC, Intel Xeon).", "HSE06 band edges of the host in our DFT code (8 atoms): 8 s on 16 vCPUs (AMD EPYC).", "HSE06 relaxation of the host's own cell in our DFT code (8 atoms): 31 s on 8 vCPUs (Intel Xeon).", "HSE06 band edges of the host in our DFT code (8 atoms): 15 s on 8 vCPUs (AMD EPYC).", "DD-RSH-CAM single point, with a search for lower states, in our DFT code (48 atoms): 132 s on 8 vCPUs (AMD EPYC).", "DD-RSH-CAM relaxation, with a search for lower states, in our DFT code, 4 runs (48 to 49 atoms): 64 to 926 s each on 8 vCPUs (AMD EPYC, Intel Xeon).", "DD-RSH-CAM band edges of the host in our DFT code (8 atoms): 11 s on 16 vCPUs (AMD EPYC).", "DD-RSH-CAM relaxation of the host's own cell in our DFT code (8 atoms): 18 s on 8 vCPUs (AMD EPYC).", "DD-RSH-CAM band edges of the host in our DFT code (8 atoms): 14 s on 8 vCPUs (AMD EPYC).", "HSE06 single point of a reference in our DFT code (1 atoms): 14 s on 8 vCPUs (AMD EPYC).", "r²SCAN+rVV10 single point, with a search for lower states, in our DFT code, 2 runs (48 to 49 atoms): 34 to 56 s each on 8 vCPUs (AMD EPYC, Intel Xeon).", "r²SCAN+rVV10 single point of a reference in our DFT code (1 atoms): 3 s on 8 vCPUs (AMD EPYC)."]}